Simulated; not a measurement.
{"formula": "CaAlCl5", "space_group": "C2/c", "property": "effective masses", "method": {"name": "r²SCAN+rVV10 without spin–orbit coupling or phonons, as the bare bands' conductivity masses, averaged over each edge's carriers at 300 K", "program": "The DFT code and BoltzTraP2 26.3.1", "known_error": "We have no test on bands as narrow as its holes', whose masses depend strongly on the functional, and whose real carriers often hop as small polarons, while in our tests the electrons' masses of 12 semiconductors were 8% off HSE06's."}, "notes": ["A carrier's mass is the harmonic mean over directions.", "The distance to the next band is the least at one k-point, among the states within 0.1 eV of the edge.", "Coordinates of k are in the reciprocal axes of the conventional cell.", "The remaining notes are on the crystal's structure and ground state.", "The gap of a halide in r²SCAN+rVV10 is typically 25 to 35% too narrow, by our tests."], "structure": {"cell": {"a": 10.125, "b": 9.219, "c": 9.96, "beta": 119.11}, "sites": [["Ca", "4a", 0, 0, 0], ["Al", "4e", 0, 0.4201, 0.25], ["Cl", "4e", 0, 0.9149, 0.25], ["Cl", "8f", 0.0258, 0.2942, 0.4431], ["Cl", "8f", 0.1926, 0.4393, 0.8309]], "relaxed_in": "r²SCAN+rVV10", "starting_structure": "a calculated one from the Alexandria database"}, "values": {"electron_mass_mₑ": 0.53, "electron_masses_by_direction_mₑ": {"along b": 0.5, "normal to the bc plane": 0.5, "along c": 0.62}, "electron_density_of_states_mass_mₑ": 0.52, "effective_density_of_conduction_states_at_300_K_per_cm3": 9.4e+18, "conduction_bottom_at": "Γ", "distance_to_the_next_conduction_band_eV": 0.65, "hole_mass_mₑ": 10, "hole_masses_by_direction_mₑ": {"at 11° from a": 6.2, "along b": 11, "at 11° from the normal to the ab plane": 27}, "hole_density_of_states_mass_mₑ": 12, "effective_density_of_valence_states_at_300_K_per_cm3": 1.1e+21, "valence_top_at": "near k = (0.13, 0, −0.53)", "distance_to_the_next_valence_band_eV": 0.0}, "ground_state": {"method": "r²SCAN+rVV10", "program": "dft", "energy_above_hull_meV_per_atom": 55, "magnetic_order": "none"}, "notes_on_the_results": {"notes": ["The valence band comes within 0.02 eV of its top at Γ too."]}, "run_times": {"this_property": ["r²SCAN+rVV10 single point with band energies, 5 runs (14 atoms, 30 k-points): from 6 s (bands at 44 k-points) to 30 s (bands at 320 k-points) on 16 vCPUs, summing to 1.8 min.", "r²SCAN+rVV10 single point with band energies (14 atoms, 30 k-points, bands at 1 k-point): 12 s on 4 vCPUs (Intel Xeon).", "BoltzTraP2, band interpolation and Boltzmann transport (14 atoms, 5 bands, 451 irreducible k-points): 4 s on 4 vCPUs (AMD EPYC).", "Together these used 30 vCPU-minutes."]}}